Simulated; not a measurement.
{"formula": "SmZn", "space_group": "Pm-3m", "property": "surface energy and work function", "of": {"face": "(1 1 0)", "termination": "SmZn, with SmZn at 2.56 Å beneath it as cut"}, "method": {"name": "r²SCAN on a slab", "program": "our DFT code", "known_error": "In our r²SCAN tests on four faces of Fe and Ni, work functions were 0.25 to 1.0 eV too low, and Fe's mean surface energy matched measurement; other magnets' are untested."}, "notes": ["The slab was started in the crystal's magnetic order, and no other was tried at the face.", "The surface stress is rough: in our test on one face of a metal, it went from 0.8 to 1.9 N/m with the mesh and the thickness.", "The cut breaks 21.6 Sm–Zn (3.13 Å) and 10.8 Sm–Sm (3.62 Å) bonds per nm², for the two new faces together.", "The slab is bare and stoichiometric. A learned potential (PET-OMat) chose its cut and starting positions, from which r²SCAN relaxed it. A reconstruction may have been missed, and no other thickness was tried.", "The remaining notes are on the crystal's structure and ground state.", "Sm is calculated as trivalent, with its 4f electrons held in the core, so their moment and levels are left out. Its PAW file is pslibrary's, regenerated with an added f projector that was set by agreement with VASP."], "caution": "The crystal's structure or ground state is in some doubt; see the notes after the results.", "structure": {"cell": {"a": 3.619}, "sites": [["Sm", "1a", 0, 0, 0], ["Zn", "1b", 0.5, 0.5, 0.5]], "relaxed_in": "r²SCAN", "starting_structure": "a measured one from the Crystallography Open Database", "slab": {"atoms": 12, "thickness_A": 15.4, "surface_cell": {"a": 3.62, "b": 5.12, "gamma": 90.0}}}, "values": {"surface_energy_J_per_m2": 1.01, "work_function_eV": 3.32, "tensile_surface_stress_averaged_over_directions_N_per_m": 1.1, "outer_atoms_move_out_from_slab_middle_A": {"Sm": 0.0, "Zn": -0.18}}, "ground_state": {"method": "r²SCAN", "program": "our DFT code", "energy_above_hull_meV_per_atom": 0, "magnetic_order_without_4f_moments": "ferromagnetic", "kind_of_order_is_decided_in_this_method": false}, "notes_on_the_results": {"notes": ["The remaining notes are on the crystal's structure and ground state.", "The magnetic order is undecided, since the lowest states are too close to rank with confidence. DFT often gives a metal weak moments, outside its 4f shells, that the real one lacks, so this one's may not be real. In the real crystal, ordered 4f spins can induce such weak moments, and set their order."]}, "run_times": {"this_property": ["The learned potential PET-OMat, first guess at the structure, which DFT may not use (2 atoms): 7 s on 4 vCPUs (AMD EPYC).", "The learned potential PET-OMat, screening and relaxations of candidate slabs, 3 runs (at most 96 atoms): from 23 s (1 face) to 34 s (7 faces) on 16 vCPUs (AMD EPYC), summing to 87 s.", "Our DFT code, r²SCAN relaxation in a fixed cell, 2 runs (spin-polarised, cell with vacuum): 60 s (8 atoms, 100 k-points, 3 steps) and 1.9 min (12 atoms, 80 k-points, 4 steps) on 4 vCPUs (Intel Xeon 6975P-C).", "Our DFT code, r²SCAN relaxation in a fixed cell, 2 runs (spin-polarised, cell with vacuum): 63 s (14 atoms, 64 k-points, 4 steps) and 3.5 min (28 atoms, 40 k-points, 5 steps) on 16 vCPUs (AMD EPYC).", "Our DFT code, r²SCAN single point, 3 runs (spin-polarised, cell with vacuum): from 44 s (14 atoms, 121 k-points) to 4.8 min (28 atoms, 77 k-points) on 16 vCPUs (AMD EPYC), summing to 6.6 min.", "Our DFT code, r²SCAN single point, 9 runs (spin-polarised): from 50 s (2 atoms, 4,050 k-points) to 4.7 min (4 atoms, 2,464 k-points) on 4 vCPUs, summing to 20 min.", "Together these used 4.9 vCPU-hours.", "These runs were for 4 cuts of its faces together."]}}